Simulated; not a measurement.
{"formula": "Gd4Zr3O12", "space_group": "P-1", "property": "lattice thermal conductivity", "of": {"temperature_K": 600}, "method": {"name": "the phonons' Boltzmann equation with three-phonon, four-phonon and isotope scattering but none by spins, and wave-like tunnelling between branches, on forces from r²SCAN", "program": "The DFT code, phono3py 4.13 and FourPhonon 1.3, with our own scripts for the force constants", "known_error": "In our test of r²SCAN near 300 K on 7 crystals with such strongly damped phonons, it was typically a factor of 1.4 from the measured value, and mostly too low. None of those was a metal or a magnet, or held hydrogen."}, "notes": ["The crystal is taken as perfectly ordered, and any mixing of its elements on one kind of site, as in a solid solution, would usually lower the conductivity, and greatly if their masses differ widely.", "The conductivity is a mean over directions, for the perfect lattice as it is at 0 K, whether or not that survives to this temperature.", "The force constants were fitted to the forces in 70 randomly displaced supercells, with Born charges found by perturbation theory with PBEsol, on the crystal as relaxed in that.", "The forces are those of the antiferromagnetic state that was calculated, at 0 K. Heat that the spins carry is left out, and so is their scattering of phonons. That scattering would lower the lattice's part, above all where the spins are disordered. In our test at 300 K, MnF₂, MnO and MnTe, and NiO and Fe₂O₃ with a U, came out at 0.7 to 1.4 times their measured conductivities, but Cr₂O₃ at 3.4 times.", "The strongest bonds set the cubic forces' share, which says little of a loosely held atom.", "The carriers' medians are weighted by the heat that each mode carries, and that of the free path needn't be the product of the other two. These medians follow whichever modes still carry the heat, so more scattering can raise them.", "Branches are counted from the lowest at each wavevector.", "The phonons' mesh has 343 wavevectors, and a listed mode's share of the heat is that of all its equivalent wavevectors together. The modes nearest Γ also stand for the longer waves that the mesh misses, so their shares, and those of the lowest frequencies, depend on the mesh.", "Tunnelling between branches is in the conductivity, and is left out of the shares of the heat and of the medians.", "The grains' walls are taken to scatter every phonon. The values by axis within one grain have the bulk crystal's tunnelling.", "An element's sites are numbered in the order in which the structure lists them.", "The heat capacity and the diffusivity too are the vibrations' alone.", "Wavevectors q are in the reciprocal axes of the conventional cell.", "The remaining notes are on the crystal's structure and ground state.", "The gap in r²SCAN is typically 20 to 30% too narrow, by our tests.", "r²SCAN can choose the wrong magnetic order, or give one to a crystal that really has none."], "caution": "Some of these results are doubtful; see the notes after them.", "structure": {"cell": {"a": 6.37, "b": 6.435, "c": 6.637, "alpha": 99.89, "beta": 98.14, "gamma": 99.84}, "sites": [["Gd", "2i", 0.3005, 0.1345, 0.6091], ["Gd", "2i", 0.3849, 0.6997, 0.8665], ["Zr", "1a", 0, 0, 0], ["Zr", "2i", 0.1525, 0.601, 0.3321], ["O", "2i", 0.0153, 0.6805, 0.8766], ["O", "2i", 0.0785, 0.9069, 0.2991], ["O", "2i", 0.1688, 0.4316, 0.5743], ["O", "2i", 0.312, 0.0637, 0.9406], ["O", "2i", 0.4077, 0.8094, 0.5629], ["O", "2i", 0.4126, 0.5841, 0.1814]], "relaxed_in": "r²SCAN", "starting_structure": "a guess, made by putting other elements into another crystal's structure, and relaxing or resizing it with learned potentials"}, "values": {"conductivity_W_per_m_K": 3.2, "conductivity_by_axis_W_per_m_K": {"a": 3.2, "b": 3.5, "c": 2.8}, "principal_conductivities_W_per_m_K": [2.8, 3.2, 3.7], "isotopically_pure_conductivity_W_per_m_K": 3.2, "conductivity_in_100_nm_grains_W_per_m_K": 2.5, "conductivity_by_axis_within_one_100_nm_grain_W_per_m_K": {"a": 2.4, "b": 2.8, "c": 2.3}, "frequency_below_which_heat_is_carried_in_100_nm_grains_cm-1": {"50%": 66, "90%": 196}, "percent_of_heat_by_the_lowest_three_branches_in_100_nm_grains": 71, "lattice_thermal_diffusivity_mm2_per_s": 1.1, "isochoric_heat_capacity_MJ_per_m3_K": 2.84, "heat_carriers": {"median_free_path_nm": 29, "median_speed_km_per_s": 3.0, "median_lifetime_ps": 7.1, "percent_of_heat_capacity_that_carries_half_the_heat": 0.45}, "frequency_below_which_heat_is_carried_cm-1": {"50%": 55, "90%": 157}, "percent_of_heat_by_frequency_cm-1": {"0 to 50": 43, "50 to 100": 38, "100 to 150": 8, "150 to 200": 4, "200 to 250": 1, "250 to 300": 1, "over 300": 5}, "percent_of_heat_by_branch": {"1": 26, "2": 31, "3": 22, "4": 2, "5": 1, "6": 1, "7 to 57": 17}, "modes_that_carry_the_most_heat": [{"branch": 3, "at": "q = (1/7, 0, 0)", "equivalent_wavevectors": 2, "frequency_cm-1": 48, "speed_km_per_s": 6.0, "lifetime_ps": 14, "percent_of_heat": 3.5}, {"branch": 3, "at": "q = (0, 1/7, 0)", "equivalent_wavevectors": 2, "frequency_cm-1": 49, "speed_km_per_s": 6.1, "lifetime_ps": 13, "percent_of_heat": 3.4}, {"branch": 1, "at": "q = (1/7, 0, 0)", "equivalent_wavevectors": 2, "frequency_cm-1": 25, "speed_km_per_s": 3.3, "lifetime_ps": 40, "percent_of_heat": 2.9}, {"branch": 1, "at": "q = (0, 1/7, 0)", "equivalent_wavevectors": 2, "frequency_cm-1": 26, "speed_km_per_s": 3.2, "lifetime_ps": 35, "percent_of_heat": 2.5}, {"branch": 2, "at": "q = (1/7, 0, 0)", "equivalent_wavevectors": 2, "frequency_cm-1": 27, "speed_km_per_s": 3.5, "lifetime_ps": 26, "percent_of_heat": 2.2}, {"branch": 2, "at": "q = (0, 1/7, 0)", "equivalent_wavevectors": 2, "frequency_cm-1": 28, "speed_km_per_s": 3.6, "lifetime_ps": 25, "percent_of_heat": 2.2}, {"branch": 2, "at": "q = (0, 1/7, −1/7)", "equivalent_wavevectors": 2, "frequency_cm-1": 32, "speed_km_per_s": 3.2, "lifetime_ps": 32, "percent_of_heat": 2.1}, {"branch": 2, "at": "q = (1/7, −1/7, 0)", "equivalent_wavevectors": 2, "frequency_cm-1": 33, "speed_km_per_s": 3.3, "lifetime_ps": 30, "percent_of_heat": 2.1}], "heat_capacity_weighted_anharmonic_linewidth_percent_of_frequency": 4.7, "cubic_forces_at_classical_thermal_displacements_percent_of_harmonic": 20, "four_phonon_percent_of_heat_carrying_phonons_scattering": 7, "tunnelling_percent_of_conductivity": 22}, "ground_state": {"method": "r²SCAN", "program": "dft", "energy_above_hull_meV_per_atom": 0, "magnetic_order": "antiferromagnetic", "kind_of_order_is_decided_in_this_method": false}, "notes_on_the_results": {"notes": ["The direction of the lowest principal value lies 4° from c.", "The conductivity would be 6% higher without four-phonon scattering, and unchanged in the relaxation-time approximation.", "Our own correction for the longest sound waves, which phono3py's mesh samples poorly, gives 15% of the conductivity.", "Tunnelling isn't calculated again for the mean values without four-phonon scattering, with one isotope of each element and in grains, but is held at 0.69 W/(m K).", "By the fitted force constants, the lowest optical mode at Γ is 102 cm⁻¹, with 72% of its kinetic energy on Gd (44% on Gd1 and 28% on Gd2) and 20% on Zr (16% on Zr1); and the lowest mode of the waves that double the cell, at q = (0, 0, 1/2), is 67 cm⁻¹, with 60% of its kinetic energy on Gd (53% on Gd2), 22% on Zr (16% on Zr1) and 19% on O (11% on O1).", "At 600 K its phonons are strongly damped. Heat then also shifts their frequencies, which is left out, and can change the value by a third or more.", "A separate calculation of its harmonic spectrum, by frozen waves, found no imaginary mode at its own wavevectors.", "The remaining notes are on the crystal's structure and ground state.", "Learned potentials relaxed some other structures of this formula and put them higher, and DFT didn't calculate them, so one may still be lower.", "The magnetic order is undecided, since the lowest states are too close to rank with confidence."]}, "run_times": {"this_property": ["Drawing of randomly displaced supercells: 4 s on 4 vCPUs (AMD EPYC).", "r²SCAN single point, 74 runs (spin-polarised): from 27 s (114 atoms, 2 k-points) to 3.9 min (190 atoms, 6 k-points) on 16 vCPUs, summing to 88 min.", "PBEsol single point, 2 runs (38 atoms, spin-polarised): 17 s (24 k-points) and 35 s (96 k-points) on 16 vCPUs (AMD EPYC).", "PBEsol relaxation (38 atoms, 24 k-points, spin-polarised, 6 steps): 66 s on 16 vCPUs (Intel Xeon).", "PBEsol single point with band energies, 2 runs (38 atoms, 96 k-points, spin-polarised): 81 s (bands at 108 k-points) and 2.6 min (bands at 53 k-points) on 16 vCPUs.", "PBEsol DFPT permittivity and Born charges with their ground state (38 atoms, 24 k-points, 32-point k-mesh for the field's response in a reduced basis, spin-polarised): 8.8 min on 16 vCPUs (AMD EPYC).", "phono3py and FourPhonon, phonon Boltzmann transport with three-phonon scattering and randomly sampled four-phonon processes, after a fit of force constants to given forces (19 atoms, 343 three-phonon q-points): 11 min on 16 vCPUs (AMD EPYC).", "Together these used 30 vCPU-hours."]}}